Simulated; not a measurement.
{"formula": "FeAgSn4", "space_group": "I4/mcm", "property": "orbital make-up of the electronic states", "method": {"name": "r²SCAN, with Löwdin's projections of the states", "program": "our DFT code", "known_error": "In our tests on 61 crystals, our DFT code and VASP agreed within 0.05 eV on a centre and 1 point on a share nine times in ten, but another choice of orbitals often changes a share by 10 to 60% of itself, and typically moves a centre by 0.1 eV, or by 0.3 for an early metal's d and 0.7 for a metal's p."}, "notes": ["Our DFT code projects the states on free atoms' orbitals, made orthogonal by Löwdin's method, and our own script averages over energy, so counts and shares are approximate.", "A shell's centre is the mean energy of the middle 80% of its filled states, over all its element's atoms, and its marks are the means around their 10% and 90% points. Its count includes its share of the bonds, so a formally empty shell has one too.", "Energies are from the Fermi level, and states are counted down to −12 eV, or −17 for Sn 5s and Sn 5p. A shell may have gaps between its marks, so its centre is a mean and needn't be a level. Weight in a distant band can pull a mark far out, and the centre too.", "Densities of states are of both spins, and are converged to about 5%, except beside narrow peaks and in dips. Those at the Fermi level are averaged over about 0.1 eV, so beside a steep edge they take in its tail.", "The rest of the states lies in shells that aren't named, such as most elements' outer s, or in no orbital, as between the atoms. Most metals' empty p shells aren't projected on, so their neighbours' counts and shares take in part of that weight.", "These states are calculated without spin–orbit coupling, which would split Sn 5p.", "The remaining notes are on the crystal's structure and ground state.", "r²SCAN puts the magnetic metals Cr, Fe and Co too low in energy beside many of their compounds, so one that has been made can seem unstable, most of all where that element is among its competing phases. r²SCAN puts grey tin, the reference for Sn, about 0.1 eV per atom too far below white tin, the metal (against the real difference in Mehl et al., arXiv:2010.07168). So a metal's formation energy can be about 0.1 eV too high for each Sn atom, as our fit to measured intermetallics also finds, with a wide scatter. That changes its energy above the hull only where elemental Sn is a competing phase.", "r²SCAN can give a metal moments that are too large, or that the real one lacks, and can choose the wrong order."], "structure": {"cell": {"a": 6.677, "c": 11.676}, "sites": [["Fe", "4a", 0, 0, 0.25], ["Ag", "4c", 0, 0, 0], ["Sn", "16l", 0.1587, 0.6587, 0.1398]], "relaxed_in": "r²SCAN", "starting_structure": "a calculated one from the Alexandria database"}, "values": {"filled_shells": {"Fe 3d": {"electrons_per_atom": 6.8, "centre_eV": -2.4, "lower_mark_eV": -4.0, "upper_mark_eV": -0.5}, "Ag 4d": {"electrons_per_atom": 9.8, "centre_eV": -5.34, "lower_mark_eV": -6.2, "upper_mark_eV": -4.1}, "Sn 5s": {"electrons_per_atom": 1.6, "centre_eV": -7.05, "lower_mark_eV": -10.4, "upper_mark_eV": -2.1}, "Sn 5p": {"electrons_per_atom": 2.6, "centre_eV": -3.47, "lower_mark_eV": -8.3, "upper_mark_eV": -0.7}}, "states_at_the_fermi_level_per_eV_per_atom": 0.3, "mean_states_per_eV_per_atom_in_ranges_from_the_fermi_level": {"−1.5 to 0 eV": 0.57, "−0.3 to 0 eV": 0.51, "0 to 0.3 eV": 0.37, "0 to 1.5 eV": 0.5}, "shares_at_the_fermi_level_percent": {"Sn 5p": 47, "Fe 3d": 32, "Sn 5s": 11, "Ag 4d": 3, "the rest": 7}, "states_at_the_fermi_level_per_eV_per_atom_of_its_element": {"Fe 3d": 0.56, "Ag 4d": 0.05, "Sn 5s": 0.051, "Sn 5p": 0.21}}, "ground_state": {"method": "r²SCAN", "program": "our DFT code", "energy_above_hull_meV_per_atom": 176, "magnetic_order": "antiferromagnetic"}, "notes_on_the_results": {"notes": ["Within 1.5 eV of the Fermi level the density of states, per eV and atom and averaged over about 0.1 eV, is highest (0.79) at −0.55 eV. Within 1.5 eV of the Fermi level it is lowest (0.28) at +0.05 eV."]}, "run_times": {"this_property": ["Our DFT code, r²SCAN single point with density of states (24 atoms, 108 k-points, 600-point k-mesh for the density of states, spin-polarised): 4.0 min on 16 vCPUs (Intel Xeon)."]}}